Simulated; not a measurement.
{"formula": "SrLaRu2O6", "space_group": "Pmn2_1", "property": "band gap", "method": {"name": "HSE06, without phonons or spin–orbit coupling", "program": "dft", "known_error": "In our one test on a magnet of a 4d or 5d metal HSE06's gap was about 2 eV wider than the measured one, and in 44 magnetic insulators of 3d metals it missed by 0.7 eV on average."}, "notes": ["The least direct gap is taken within one spin.", "HSE06's band edges were sought on its k-mesh, at points where the ground state's bands lie at or near their edges, and where its own levels pointed to a narrower gap. So a place that symmetry doesn't fix is usually taken from those bands, and is only rough.", "Coordinates of k are in the reciprocal axes of the conventional cell.", "The remaining notes are on the crystal's structure and ground state.", "Without a U, r²SCAN can turn an insulating oxide or halide with moments into a metal.", "r²SCAN can give a metal moments that are too large, or that the real one lacks, and can choose the wrong order."], "caution": "Some of these results are doubtful; see the notes after them.", "values": {"band_gap_eV": 0.72, "gap_type": "indirect", "valence_top_at": "near k = (0, 0.5, 0.42)", "conduction_bottom_at": "zone-boundary point k = (0.5, 0, 0.5)", "least_direct_gap_eV": 0.92, "least_direct_gap_at": "near k = (0, 0.5, 0.47)"}, "structure": {"cell": {"a": 7.869, "b": 5.615, "c": 5.569}, "sites": [["Sr", "2a", 0, 0.2103, 0], ["La", "2a", 0, 0.7078, 0.4828], ["Ru", "4b", 0.2494, 0.2493, 0.4931], ["O", "2a", 0, 0.2633, 0.5635], ["O", "2a", 0, 0.7579, 0.9091], ["O", "4b", 0.2098, 0.9571, 0.287], ["O", "4b", 0.2119, 0.4638, 0.2056]], "relaxed_in": "r²SCAN", "starting_structure": "a calculated one from the Materials Project"}, "ground_state": {"method": "r²SCAN", "program": "dft", "energy_above_hull_meV_per_atom": 16, "band_gap_eV": 0.0, "magnetic_order": "ferromagnetic"}, "notes_on_the_results": {"notes": ["Both edges belong to the minority spin.", "HSE06's state is the lower of two that were found with the d or f orbitals filled differently, by 8 meV per atom.", "HSE06 can hold up moments and open a false gap in a compound of a 4d or 5d metal that is really a metal, as many ruthenates and molybdates are.", "The structure was relaxed as a metal's, since r²SCAN leaves it no gap.", "The remaining notes are on the crystal's structure and ground state.", "The ground state leaves out spin–orbit coupling, which is strong on Ru, and can change or remove the moments, and with them the order and any gap."]}, "run_times": {"this_property": ["HSE06 single point with band energies, 6 runs (20 atoms, 64 k-points, spin-polarised): from 3.1 min to 4.1 min (both of those: bands at 8 k-points) on 16 vCPUs (AMD EPYC), summing to 22 min.", "PBEsol+U single point, 3 runs (20 atoms, 18 k-points, spin-polarised): 34 to 37 s each on 4 vCPUs (AMD EPYC), summing to 1.8 min.", "PBEsol+U search for the lowest filling of the orbitals (20 atoms, 18 k-points, spin-polarised, light settings): 8.1 min on 4 vCPUs (AMD EPYC).", "PBEsol+U single point, 2 runs (20 atoms, 18 k-points, spin-polarised): 20 to 62 s each on 4 vCPUs (AMD EPYC).", "Together these used 6.7 vCPU-hours."]}}